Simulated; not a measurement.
{"property": "formation energy and charge levels of a defect in a 2D semiconductor or insulator", "host": "monolayer GaTe (GaSe type)", "formula": "GaTe", "defect": "the atoms of CH on a site of Te", "symbol": "CH_Te", "series": ["Groups on a site of Te, in monolayer GaTe, with what is put in changing", "Monolayers with CH on the site of an anion, with the host changing"], "method": "Plane-wave PAW DFT in our DFT code, on a free-standing monolayer that repeats only in its plane, with no symmetry and no vibrations. r²SCAN+rVV10 made 81 rough relaxations in a cell of 36 sites at one k-point, from different sites, remade bonds, random moves and net spins, and from the lowest neutral shapes among 120 relaxations in the learned potential PET-MAD and in another. r²SCAN+rVV10 relaxed the lowest few at each charge in the main cell of 144 sites at Γ, and HSE06, which has no dispersion here, relaxed the lowest few of those, and each charge's shape at the next. r²SCAN+rVV10 also tried HSE06's lowest. rev-vdW-DF2 relaxed only r²SCAN+rVV10's lowest, or failing that HSE06's. Each of these three functionals has its own lattice, which is held. Forces were brought under 0.025 eV/Å. The charges from −2 to +2 were tried. The screened hybrid is a single point on HSE06's structure. It is r²SCAN with a share of exact exchange that follows the sheet's calculated screening, from 11% at short range to 100% at long range. Spin–orbit coupling is only in the values that name it, which are single points with any moment along the normal. Each listed charge's lowest state in the main cell was tested by our DFT code's search for lower electronic states. A charged cell is corrected to a lone defect by our own form of the dielectric-slab correction (after Komsa and others, Phys. Rev. X 4, 031044), with r²SCAN+rVV10's static polarisabilities and the far atoms' potentials.", "lab_check_and_known_error": "This kind missed its lab check for levels, sites and ionisation energies, and passed it for the type of doping. The levels were measured by tunnelling in Mo and W dichalcogenides on substrates, while these sheets are free, and are themselves uncertain by 0.1 to 0.35 eV. With spin–orbit shifts added, HSE06's one-electron levels missed 21 measured depths by 0.30 eV on average (14% of the gap, against a mark of 10%), mostly by being shallower, and ordered 87% of clearly different pairs rightly. Its charge transition levels missed 12 by 0.29 eV (15%), the screened hybrid's by 0.27 (14%), and both ordered only 55% rightly. HSE06 had the measured type of doping in 24 of 26 cases, and the site, shape or spin in 10 of 14, some of them measured on thicker crystals, and two hosts' ionisation energies missed by 3% on average. Before doubtful measurements were set aside those were 25 of 29, 10 of 15 and, for three hosts, 6%. No formation energy was checked against a measurement. In r²SCAN+rVV10, and mostly in Mo and W dichalcogenides, a cell about twice as large moved formation energies and levels by 0.02 eV on average (under 1% of the mean energy or gap), though a shallow carrier's can move by 0.2. In that functional VASP repeated 49 formation energies to 0.02 eV on average (0.7% of their mean size), and 99 levels to under 0.01 eV (0.3% of the gap). In 59 cases from across this kind, a search with three times the starts found an HSE06 state that was over 0.1 eV lower (4% of a typical gap) at 10 of 195 charges, by up to 0.85 eV, though at none in a Mo or W dichalcogenide.", "definitions": "A defect counts as named while its guests stay near their sites and no other atom leaves its own by most of a bond. Other defects of the same atoms, such as swaps, weren't searched in full. Charge transition levels are thermodynamic, between the lowest shapes and spins found at each charge, and include the weakly screened energy of charging a sheet in vacuum. Of the band gaps, only the screened hybrid's and G₀W₀'s have that energy too, so a level just beyond another method's edge (a negative depth) can be inside a free sheet's gap. The screened hybrid's depths can be a few tenths of an eV too large, as its gap is mostly wider than G₀W₀'s and lacks spin–orbit coupling. A substrate or a dielectric would narrow the gap, and make donors and acceptors shallower. A carrier spreads over the cell if its mean weight on the outer half of the atoms is over 60% of that on all. A charge that is only such a carrier isn't counted, and a method that doesn't hold a charge has no value for its levels. A defect that is positive at mid-gap acts as a donor, and one that is negative as an acceptor, while a neutral one may still be a deep trap. There two charges are given where a level lies within 0.1 eV, and a neutral defect's spread carrier counts as given up. The screening length is 2π times the in-plane polarisability. One-electron levels are Kohn–Sham eigenvalues above that method's valence band, aligned by the far atoms with no charge correction. They're among the ten bands on either side of the last filled one, less those that spread over the cell. Without spin or spin–orbit coupling each holds two electrons. HSE06's solid reservoirs have r²SCAN+rVV10's cells, which are scaled to its own minimum unless they hold layers, chains or molecules. In a limit that is rich in one of the host's elements, the monolayer sets the other's, and no further compound is considered. A method in which the monolayer is unstable against its elements has no such limits. Heights count from the bent sheet, and nearest atoms are in Å from the defect's middle, with z along the normal. Moments are Hirshfeld's. A small v is a vacancy.", "notes": ["CH_Te(+1) has another spin within 0.05 eV in HSE06, so its spin is undecided.", "CH_Te(+1) ended with other moments in r²SCAN+rVV10 with spin–orbit coupling than it started with.", "In HSE06 the level to the charge +2 lies well inside the valence band, and isn't listed.", "At the charge -2, r²SCAN+rVV10 didn't hold a further electron at the defect.", "In the screened hybrid the charge +1 is stable over less than 0.15 eV, which is within the method's error."], "host_values": {"lattice_constants_Å": {"HSE06": [4.091], "r²SCAN+rVV10": [4.064], "rev-vdW-DF2": [4.107]}, "bonds_in_HSE06_Å": {"Ga–Ga": [2.45], "Ga–Te": [2.67]}, "band_gap_eV": {"HSE06": 2.17, "screened hybrid": 2.83, "r²SCAN+rVV10": 1.85, "rev-vdW-DF2": 1.45, "r²SCAN+rVV10 with spin–orbit coupling": 1.71, "G₀W₀ from r²SCAN, on HSE06's structure": 2.87}, "valence_band_from_the_vacuum_eV": {"HSE06": -5.73, "screened hybrid": -6.09, "r²SCAN+rVV10": -5.54, "rev-vdW-DF2": -5.5, "r²SCAN+rVV10 with spin–orbit coupling": -5.41}, "static_screening_length_in_r²SCAN+rVV10_Å": 44.5, "carriers_trapped_by_the_perfect_sheet": {"about": "In the same cells and methods, the sheet with no defect was searched for a pair of holes or of electrons that traps itself, from joined atoms and broken bonds, and in HSE06 for a single carrier, from a few distortions. A positive depth means that they are lower trapped than in the band, and a negative one that the state is metastable. No barrier to trapping was calculated, and none of this was checked against a measurement.", "states": [{"carriers": "a hole", "structure_in_HSE06": "No bond is made or broken. The largest moment is 0.07 μB, on Te.", "transition": "(+1/0)", "above_the_valence_band_eV": {"HSE06": -0.29, "screened hybrid": 0.07}}]}, "formation_energy_eV_per_formula_unit": {"HSE06": -0.93, "r²SCAN+rVV10": -0.72, "rev-vdW-DF2": -0.58}}, "formation_energy_when_neutral_eV": {"from graphite, H₂ gas and solid Te (P3_121)": {"HSE06": 2.76, "r²SCAN+rVV10": 2.43, "rev-vdW-DF2": 2.33}, "on the two limits": "They are lower bounds, since a guest's own compounds with the host's elements may form first, which can raise them by several eV.", "Ga-rich, with C from graphite and H from H₂ gas": {"HSE06": 1.83, "r²SCAN+rVV10": 1.72, "rev-vdW-DF2": 1.76}, "Te-rich, with C from graphite and H from H₂ gas": {"HSE06": 2.76, "r²SCAN+rVV10": 2.43, "rev-vdW-DF2": 2.33}}, "charge_with_the_Fermi_level_at_mid_gap": {"HSE06": "-1", "screened hybrid": "-1", "r²SCAN+rVV10": "-1", "rev-vdW-DF2": "-1"}, "charges_stable_within_the_gap": {"HSE06": [0, -1], "screened hybrid": [1, 0, -1]}, "charge_transition_levels": [{"transition": "(+1/0)", "from_the_vacuum_eV": {"HSE06": -5.89, "screened hybrid": -5.9, "r²SCAN+rVV10": -5.77, "rev-vdW-DF2": -5.74, "r²SCAN+rVV10 with spin–orbit coupling": -5.68}, "above_the_valence_band_eV": {"HSE06": -0.17, "screened hybrid": 0.19, "r²SCAN+rVV10": -0.23, "rev-vdW-DF2": -0.25, "r²SCAN+rVV10 with spin–orbit coupling": -0.28}, "below_the_conduction_band_eV": {"HSE06": 2.34, "screened hybrid": 2.65, "r²SCAN+rVV10": 2.08, "rev-vdW-DF2": 1.7, "r²SCAN+rVV10 with spin–orbit coupling": 1.99}, "notes_on_the_results": {"caution": ["In HSE06 and the screened hybrid the perfect sheet's own level for trapped holes is deeper than this one or within 0.2 eV of it, so in this step the defect holds them little better, if at all."]}}, {"transition": "(0/-1)", "from_the_vacuum_eV": {"HSE06": -5.24, "screened hybrid": -5.24, "r²SCAN+rVV10": -5.11, "rev-vdW-DF2": -5.1, "r²SCAN+rVV10 with spin–orbit coupling": -5.04}, "above_the_valence_band_eV": {"HSE06": 0.49, "screened hybrid": 0.85, "r²SCAN+rVV10": 0.43, "rev-vdW-DF2": 0.4, "r²SCAN+rVV10 with spin–orbit coupling": 0.37}, "below_the_conduction_band_eV": {"HSE06": 1.69, "screened hybrid": 1.99, "r²SCAN+rVV10": 1.42, "rev-vdW-DF2": 1.06, "r²SCAN+rVV10 with spin–orbit coupling": 1.34}}], "agreement_of_the_methods": "HSE06, r²SCAN+rVV10 and rev-vdW-DF2 agree on the sign of the formation energy from the elements, and span 0.43 eV, or 16% of the largest. HSE06, screened hybrid, r²SCAN+rVV10 and rev-vdW-DF2 agree on its charge at mid-gap. From the vacuum, the 4 functionals' (+1/0) levels span 0.16 eV, or 7% of HSE06's gap. From the vacuum, the 4 functionals' (0/-1) levels span 0.14 eV, or 6% of HSE06's gap.", "states": [{"charge": 1, "method": "HSE06", "net_spin_μB": 2, "structure": "One C lies 0.64 Å inwards from a site of Te, with 1 H at 1.10 Å and 3 Ga at 2.01 Å. One H lies 0.46 Å outwards from a site of Te, with 1 C at 1.10 Å. Around a taken site of Te, Ga–Ga has closed from 4.09 to 3.31 Å, Ga–Ga has closed from 4.09 to 3.32 Å and Ga–Ga has closed from 4.09 to 3.35 Å.", "largest_moments_μB": ["Te 0.15", "Te 0.09", "Te 0.09", "Te 0.09", "Ga 0.08", "Te 0.07", "Ga 0.07"], "Bader_charges_e": ["C -1.16", "H +0.04"], "one_electron_levels_in_the_gap_eV": {"HSE06": ["0.04: down, filled, 62% on Te, 38% on Ga", "0.21: down, empty, 61% on Te, 38% on Ga", "0.33: down, empty, 60% on Te, 36% on Ga"], "r²SCAN+rVV10 with spin–orbit coupling": ["0.07 (×2): empty"]}, "charge_correction_eV": 0.64, "nearest_atoms": ["C 0.00 0.00 1.79", "H 0.00 0.00 2.89", "Ga -1.66 0.96 1.21", "Ga -0.03 -1.92 1.19", "Ga 1.65 0.98 1.19", "Ga 2.01 1.19 -1.26", "Ga -0.03 -2.34 -1.26", "Ga -2.02 1.16 -1.29", "Te 1.96 -3.44 2.30", "Te 3.95 0.02 2.32", "Te 1.99 3.42 2.39", "Te -1.97 -3.43 2.38", "Te -1.97 3.42 2.30", "Te -3.96 -0.01 2.31"], "next_states_found": [{"higher_by_eV": {"HSE06": 0.03}, "net_spin_μB": 0, "structure": "One C lies 0.70 Å inwards from a site of Te, with 1 H at 1.10 Å and 3 Ga at 2.01 Å. One H lies 0.40 Å outwards from a site of Te, with 1 C at 1.10 Å. Around a taken site of Te, Ga–Ga has closed from 4.09 to 3.35 Å (×3)."}, {"higher_by_eV": {"HSE06": 0.65}, "net_spin_μB": 0, "structure": "One C lies 0.58 Å inwards and 0.25 Å sideways from a site of Te, with 1 H at 1.10 Å and 3 Ga at 1.99 Å. One H lies 0.52 Å outwards and 0.26 Å sideways from a site of Te, with 1 C at 1.10 Å. Around a taken site of Te, Ga–Ga has closed from 4.09 to 3.19 Å and Ga–Ga has closed from 4.09 to 3.28 Å (×2). Of the host's atoms, these have drawn together: Te–Te from 4.09 to 2.78 Å. Of the host's atoms, these have drawn apart: Ga–Te from 2.67 to 3.82 Å and Ga–Te from 2.67 to 3.83 Å."}]}, {"charge": 0, "method": "HSE06", "net_spin_μB": 1, "structure": "One C lies 0.65 Å inwards from a site of Te, with 1 H at 1.10 Å and 3 Ga at 2.01 Å. One H lies 0.45 Å outwards from a site of Te, with 1 C at 1.10 Å. Around a taken site of Te, Ga–Ga has closed from 4.09 to 3.33 Å (×3).", "largest_moments_μB": ["Te 0.17"], "Bader_charges_e": ["C -1.16", "H +0.04"], "one_electron_levels_in_the_gap_eV": {"HSE06": ["0.01: up, filled, 61% on Te, 36% on Ga", "0.05 (×2): down, filled, 61% on Te, 38% on Ga", "0.31: down, empty, 60% on Te, 36% on Ga"], "r²SCAN+rVV10 with spin–orbit coupling": ["0.04: filled", "0.12: empty"]}, "nearest_atoms": ["C 0.00 0.00 1.78", "H 0.00 0.00 2.87", "Ga -1.66 0.96 1.19", "Ga 1.67 0.96 1.19", "Ga 0.00 -1.93 1.19", "Ga 0.00 -2.36 -1.26", "Ga 2.04 1.18 -1.27", "Ga -2.04 1.18 -1.27", "Te -1.98 3.42 2.34", "Te 3.95 0.01 2.35", "Te 1.98 3.42 2.35", "Te 1.97 -3.43 2.36", "Te -3.95 0.00 2.35", "Te -1.97 -3.43 2.36"]}, {"charge": -1, "method": "HSE06", "net_spin_μB": 0, "structure": "One C lies 0.57 Å inwards from a site of Te, with 1 H at 1.10 Å and 3 Ga at 2.01 Å. One H lies 0.53 Å outwards from a site of Te, with 1 C at 1.10 Å. Around a taken site of Te, Ga–Ga has closed from 4.09 to 3.28 Å (×3).", "Bader_charges_e": ["C -1.15", "H +0.02"], "one_electron_levels_in_the_gap_eV": {"HSE06": ["0.06 (×3): filled, 61% on Te, 37% on Ga"], "r²SCAN+rVV10 with spin–orbit coupling": ["0.01 (×2): filled", "0.07 (×2): filled"]}, "charge_correction_eV": 0.66, "nearest_atoms": ["C 0.00 0.00 1.85", "H 0.00 0.00 2.95", "Ga -1.64 0.95 1.18", "Ga 1.64 0.95 1.17", "Ga 0.00 -1.90 1.17", "Ga -1.96 1.13 -1.27", "Ga 0.00 -2.27 -1.27", "Ga 1.96 1.13 -1.27", "Te 1.96 -3.42 2.39", "Te 3.94 0.00 2.39", "Te 1.98 3.40 2.39", "Te -3.94 0.00 2.39", "Te -1.96 -3.42 2.39", "Te -1.98 3.41 2.39"]}], "lowest_neutral_shapes_of_the_search": [{"method": "r²SCAN+rVV10, roughly, in the small cell", "above_the_lowest_eV": 0.0, "net_spin_μB": 1, "structure": "One C lies 0.52 Å inwards from a site of Te, with 1 H at 1.10 Å and 3 Ga at 2.02 Å. One H lies 0.58 Å outwards from a site of Te, with 1 C at 1.10 Å. Around a taken site of Te, Ga–Ga has closed from 4.06 to 3.25 Å (×2) and Ga–Ga has closed from 4.06 to 3.33 Å."}, {"method": "r²SCAN+rVV10, roughly, in the small cell", "above_the_lowest_eV": 1.04, "net_spin_μB": 1, "structure": "One C lies 1.08 Å inwards from a site of Te, with 1 H at 1.11 Å and 3 Ga at 2.01 (×2) and 2.04 Å. One H lies 2.18 Å inwards from a site of Te, with 1 C at 1.11 Å. Around a taken site of Te, Ga–Ga has closed from 4.06 to 3.47 Å, Ga–Ga has closed from 4.06 to 3.49 Å and Ga–Ga has closed from 4.06 to 3.53 Å."}, {"method": "r²SCAN+rVV10, roughly, in the small cell", "above_the_lowest_eV": 2.0, "net_spin_μB": 1, "structure": "One C lies 1.83 Å inwards and 1.10 Å sideways from a site of Te, with 1 H at 1.10 Å and 3 Ga at 1.90, 2.04 and 2.06 Å. From it, that site's other neighbours are 1 Ga at 3.38 Å. One H lies 1.78 Å inwards and 0.79 Å sideways from a site of Te, with 1 C at 1.10 Å. Around a taken site of Te, Ga–Ga has closed from 4.06 to 3.57 Å. Of the host's atoms, these have drawn apart: Ga–Ga from 2.43 to 3.07 Å."}, {"method": "r²SCAN+rVV10, roughly, in the small cell", "above_the_lowest_eV": 2.05, "net_spin_μB": 1, "structure": "One Ga lies 0.41 Å inwards and 1.04 Å sideways from a site of Ga, with 1 Ga at 2.43 Å and 2 Te at 2.66 and 2.70 Å. One C lies 1.75 Å inwards and 0.87 Å sideways from a site of Te, with 1 H at 1.10 Å and 3 Ga at 1.91 and 2.06 (×2) Å. One H lies 1.71 Å inwards and 0.77 Å sideways from a site of Te, with 1 C at 1.10 Å. Around a taken site of Te, Ga–Ga has closed from 4.06 to 3.57 Å. Those two sites are 2.67 Å apart. Of the host's atoms, these have drawn apart: Ga–Ga from 2.43 to 3.02 Å."}], "run_times": ["r²SCAN+rVV10 single point in our DFT code (36 atoms): 15 s on 4 vCPUs (AMD EPYC).", "r²SCAN+rVV10 rough relaxations of the search, up to eight in turn, in our DFT code, 15 runs (37 atoms): 60 to 1,137 s each on 4 vCPUs (AMD EPYC, Intel Xeon).", "relaxations with a learned potential, and not DFT (37 atoms): 6 s on one shared H100.", "relaxations with the learned potential PET-MAD, and not DFT (37 atoms): 116 s on 16 vCPUs (AMD EPYC).", "r²SCAN+rVV10 single point in our DFT code, 3 runs (144 to 145 atoms): 92 to 108 s each on 16 vCPUs (AMD EPYC).", "r²SCAN+rVV10 relaxation in our DFT code, in which at least one calculation stopped for want of memory, 6 runs (145 atoms): 110 to 440 s each on 16 vCPUs (AMD EPYC, Intel Xeon).", "r²SCAN+rVV10 relaxation in our DFT code, 3 runs (145 atoms): 223 to 585 s each on 60 vCPUs (AMD EPYC, Intel Xeon).", "r²SCAN+rVV10 relaxation in our DFT code (145 atoms): 37 s on one H200.", "r²SCAN+rVV10 relaxation in our DFT code, 4 runs (145 atoms): 141 to 496 s each on 16 vCPUs (AMD EPYC).", "HSE06 single point in our DFT code (144 atoms): 22 s on one H200.", "HSE06 relaxation in our DFT code, in which at least one calculation stopped for want of memory (145 atoms): 2,416 s on 16 vCPUs (Intel Xeon).", "HSE06 relaxation in our DFT code, 8 runs (145 atoms): 23 to 65 s each on one H100.", "HSE06 relaxation in our DFT code (145 atoms): 3,513 s on 16 vCPUs (Intel Xeon).", "HSE06 relaxation in our DFT code, 4 runs (145 atoms): 26 to 43 s each on one H200.", "HSE06 search for a lower electronic state in our DFT code, 3 runs (145 atoms): 78 to 386 s each on one H100.", "r²SCAN+rVV10 relaxation in our DFT code, 2 runs (145 atoms): 21 to 28 s each on one H100.", "r²SCAN+rVV10 search for a lower electronic state in our DFT code, in which at least one calculation stopped for want of memory, 5 runs (145 atoms): 89 to 271 s each on 16 vCPUs (AMD EPYC).", "r²SCAN+rVV10 search for a lower electronic state in our DFT code, 3 runs (145 atoms): 25 to 77 s each on one H100.", "screened hybrid single point in our DFT code (144 atoms): 80 s on one H200.", "screened hybrid single point with a search for a lower electronic state in our DFT code, 3 runs (145 atoms): 117 to 265 s each on one H100.", "rev-vdW-DF2 single point in our DFT code (144 atoms): 76 s on 16 vCPUs (AMD EPYC).", "rev-vdW-DF2 relaxation with a search for a lower electronic state in our DFT code, 4 runs (145 atoms): 177 to 723 s each on 16 vCPUs (AMD EPYC).", "r²SCAN+rVV10 spin–orbit single point in our DFT code (144 atoms): 25 s on one H200.", "r²SCAN+rVV10 spin–orbit single point with a search for a lower electronic state in our DFT code, 2 runs (145 atoms): 94 to 127 s each on one H100.", "r²SCAN+rVV10 single point in our DFT code, in which at least one calculation stopped for want of memory, 3 runs (145 atoms): 110 to 391 s each on 16 vCPUs (AMD EPYC, Intel Xeon).", "r²SCAN+rVV10 single point in our DFT code, 2 runs (145 atoms): 15 to 16 s each on one H100.", "HSE06 search for a lower electronic state in our DFT code, 2 runs (145 atoms): 78 to 93 s each on one H200.", "r²SCAN+rVV10 search for a lower electronic state in our DFT code, 2 runs (145 atoms): 24 to 26 s each on one H200.", "screened hybrid single point with a search for a lower electronic state in our DFT code (145 atoms): 274 s on one H200.", "r²SCAN+rVV10 spin–orbit single point with a search for a lower electronic state in our DFT code, 2 runs (145 atoms): 28 to 63 s each on one H200.", "r²SCAN+rVV10 single point in our DFT code (145 atoms): 21 s on one H200."]}